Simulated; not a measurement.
{"formula": "SrO2", "space_group": "I4/mmm", "property": "relaxed structure and ground state", "method": {"name": "LDA", "program": "dft", "in_general": "The crystal is relaxed with density functional theory in a plane-wave PAW code, using LDA, the local density approximation, with spin. DFT starts from a learned potential's guess (PET-MAD or PET-OMat) where that lies near the starting structure, and from the starting structure too where the guess goes far. A few collinear magnetic orders are tried wherever a moment survives, and the relaxation keeps the starting symmetry unless such an order lowers it. All this is at 0 K, for perfectly ordered crystals, without zero-point energy, spin–orbit coupling, a Hubbard U or long-range dispersion forces.", "caveats": ["Its PAW files were made for PBE, and in tests two programs' LDA formation energies typically differed by 0.01 eV per atom, and by 0.02 in oxides."]}, "structure": {"cell": {"a": 3.475, "c": 6.463}, "sites": [["Sr", "2a", 0, 0, 0], ["O", "4e", 0, 0, 0.3871]], "relaxed_in": "LDA", "starting_structure": "a measured one from the Crystallography Open Database", "before_relaxation": {"space_group": "I4/mmm", "cell": {"a": 3.55, "c": 6.55}, "sites": [["Sr", "2a", 0, 0, 0], ["O", "4e", 0, 0, 0.397]]}}, "values": {"volume_Å3_per_atom": 13.01, "density_g_per_cm3": 5.09, "formation_energy_eV_per_atom": -2.256, "band_gap_eV": 2.53, "least_direct_gap_eV": 2.53, "magnetic_order": "none"}, "measured": ["Measured at an unlisted temperature: a = 3.550 Å and c = 6.550 Å (Zeitschrift für Kristallographie 92, 344, 1935; COD 1010114). Cells that old were often given in kX units, and so may be 0.2% too short. The relaxed volume is 5.5% smaller. In the measured cell, the relaxed fractional coordinates put every atom within 0.07 Å of its measured place."], "notes_on_the_results": {"notes": ["Relaxed SrO₂: space group I4/mmm, 3 atoms in the primitive cell, 13.01 Å³ per atom, 5.09 g/cm³", "Neighbours: Sr has 10 O (2 at 2.50 and 8 at 2.56 Å). O has 1 O at 1.46 Å and 5 Sr (1 at 2.50 and 4 at 2.56 Å). The shortest Sr–Sr distance is 3.48 Å.", "Formation energy: −2.256 eV per atom, from fcc Sr (space group Fm-3m) and O₂ molecules.", "Magnetism: no moments survive from a start with parallel spins.", "Band gap (LDA): 2.53 eV, direct, at the zone-boundary point k = (0, 0, 1). Here k is in the reciprocal axes of the conventional cell."]}, "run_times": {"this_calculation": ["LDA single point, 2 runs (3 atoms): 4 s (245 k-points, spin-polarised) and 4 s (972 k-points) on 4 vCPUs (AMD EPYC).", "LDA relaxation (3 atoms, 245 k-points, 6 steps): 6 s on 4 vCPUs (AMD EPYC).", "LDA single point with band energies, 2 runs (3 atoms, 245 k-points): 3 s (bands at 3 k-points) and 6 s (bands at 163 k-points) on 4 vCPUs.", "Together these used 92 vCPU-seconds."]}}